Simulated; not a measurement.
{"formula": "ZnTiNb2O8", "space_group": "P2", "property": "refractive index and optical absorption", "method": {"name": "r²SCAN by independent particles, moved to HSE06's gap, without excitons, local fields, phonons or spin–orbit coupling", "program": "dft", "known_error": "In our tests on 54 crystals with direct gaps over 1.2 eV, it missed the refractive index measured below the gap by 3% on average, while Abbe numbers were about a quarter too high, and absorption near the edge was often only half the measured."}, "notes": ["The onsets share the error of HSE06's gap. In our tests on 35 oxides of early transition metals to which it gave over 4 eV, HSE06's gap was always wider than the measured one, mostly an edge of absorption, by 1.0 eV on average.", "Coordinates of k are in the reciprocal axes of the conventional cell.", "The remaining notes are on the crystal's structure and ground state.", "The gap in r²SCAN is typically 20 to 30% too narrow, by our tests."], "structure": {"cell": {"a": 4.699, "b": 5.687, "c": 4.958, "beta": 91.54}, "sites": [["Zn", "1a", 0, 0, 0], ["Ti", "1c", 0.5, 0.4727, 0], ["Nb", "1b", 0, 0.6172, 0.5], ["Nb", "1d", 0.5, 0.1098, 0.5], ["O", "2e", 0.2255, 0.9125, 0.3399], ["O", "2e", 0.2428, 0.6777, 0.8198], ["O", "2e", 0.2627, 0.4213, 0.3197], ["O", "2e", 0.291, 0.2021, 0.8141]], "relaxed_in": "r²SCAN", "starting_structure": "a calculated one from the Materials Project"}, "values": {"refractive_index_at_long_wavelengths": 2.3, "electronic_permittivity": 5.28, "refractive_index_at_589_nm": 2.38, "refractive_index_at_589_nm_by_polarisation": {"along b": 2.26, "at 36° from c": 2.38, "at 37° from a": 2.48}, "birefringence_at_long_wavelengths": 0.19, "birefringence_at_589_nm": 0.217, "abbe_number": 22, "onset_of_direct_absorption_at_1_per_μm_eV": 4.23, "onset_above_band_gap_eV": 0.1, "onset_of_direct_absorption_at_10_per_μm_eV": 4.59, "direct_absorption_at_589_nm_per_μm": 0, "efficiency_of_an_ideal_solar_cell_0.5_μm_thick_by_direct_absorption_percent": 0.0}, "ground_state": {"method": "r²SCAN", "program": "dft", "energy_above_hull_meV_per_atom": 23, "magnetic_order": "none"}, "notes_on_the_results": {"notes": ["Every transition is moved up by 1.15 eV, which makes the least direct gap 4.20 eV, as in HSE06. The band gap in HSE06 is 4.14 eV, and without phonons nothing is absorbed between the two.", "The transition across r²SCAN's least direct gap, at a point near k = (0.05, 0, −0.18), is weak: its Kane energy 2|p|²/m is 0.03 eV, as a mean over polarisations. The first transition at that point whose mean Kane energy is 1 eV or more lies 1.83 eV higher.", "Some polarisation reaches 1 per μm at 4.22 eV, and at 4.32 eV all of them do, a spread of 0.10 eV. The first polarisation lies along b and the last at 6° from c, 90° apart.", "Up to 11 eV, the mean ε₂, smoothed, has a peak of 8.3 at 6.4 eV."]}, "run_times": {"this_property": ["HSE06 single point with band energies (12 atoms, 72 k-points, bands at 8 k-points): 48 s on 16 vCPUs (Intel Xeon).", "r²SCAN single point with independent-particle optics, 2 runs (12 atoms, 120 k-points): 32 s (1 k-point for the optics, 34 empty bands) and 8.5 min (47 empty bands) on 4 vCPUs (AMD EPYC).", "Together these used 49 vCPU-minutes."]}}